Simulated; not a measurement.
{"formula": "ZnIn", "space_group": "P6_3/mmc", "property": "Bader charges", "method": {"name": "r²SCAN, with Bader's analysis of the density", "program": "our DFT code", "known_error": "In our tests on over 100 crystals, our DFT code's and VASP's mean charges of an element differed by 0.01 e in the median, and by about 0.3 e at most, in perchlorates, where our DFT code's match a calculation with all the electrons."}, "notes": ["A Bader charge is not an oxidation state: in a salt it's usually smaller, and in an alloy it also counts how the atoms share the space.", "Our own script averages the atoms' charges, and gives any maximum of the density on a bond between two like atoms of a non-metal or metalloid to those atoms.", "Electrons between the atoms, as in an electride, count as an atom's unless the density has a maximum there."], "structure": {"cell": {"a": 4.385, "c": 5.063}, "sites": [["Zn", "2a", 0, 0, 0], ["In", "2c", "1/3", "2/3", 0.25]], "relaxed_in": "r²SCAN", "starting_structure": "a calculated one from the Open Quantum Materials Database"}, "values": {"mean_charges_e": {"Zn": -0.16, "In": 0.16}, "mean_basin_volumes_Å3": {"Zn": 17.5, "In": 24.6}}, "ground_state": {"method": "r²SCAN", "program": "our DFT code", "energy_above_hull_meV_per_atom": 23, "magnetic_order": "none"}, "run_times": {"this_property": ["Our DFT code, r²SCAN single point with Bader charges (4 atoms, 2,925 k-points): 23 s on 4 vCPUs (AMD EPYC)."]}}